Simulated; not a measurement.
{"formula": "LiScO2", "space_group": "I4_1/amd", "property": "orbital make-up of the electronic states", "method": {"name": "r²SCAN, with Löwdin's projections of the states", "program": "our DFT code", "known_error": "In our tests on 61 crystals, our DFT code and VASP agreed within 0.05 eV on a centre and 1 point on a share nine times in ten, but another choice of orbitals often changes a share by 10 to 60% of itself, and typically moves a centre by 0.1 eV, or by 0.3 for an early metal's d and 0.7 for a metal's p."}, "notes": ["Our DFT code projects the states on free atoms' orbitals, made orthogonal by Löwdin's method, and our own script averages over energy, so counts and shares are approximate.", "A shell's centre is the mean energy of the middle 80% of its filled states, over all its element's atoms, and its marks are the means around their 10% and 90% points. Its count includes its share of the bonds, so a formally empty shell has one too.", "What a shell has below the lowest energy that is counted, as in the 2s bands of N, O and F, is left out, so its count can be short.", "Energies are from the valence-band top, and states are counted down to −12 eV. A shell may have gaps between its marks, so its centre is a mean and needn't be a level. Weight in a distant band can pull a mark far out, and the centre too.", "The shares of the highest filled and the lowest empty state are means over any states that are degenerate with them. Those within 0.3 eV can differ, since a flatter band nearby can outweigh that state.", "The rest of the states lies in shells that aren't named, such as most elements' outer s, or in no orbital, as between the atoms. Most metals' empty p shells aren't projected on, so their neighbours' counts and shares take in part of that weight.", "The d shell of Sc is wide enough to take in part of the neighbours' states, so its weight in the filled states can be too high.", "The remaining notes are on the crystal's structure and ground state.", "The gap in r²SCAN is typically 20 to 30% too narrow, by our tests."], "caution": "The crystal's structure or ground state is in some doubt; see the notes after the results.", "structure": {"origin_choice": 2, "cell": {"a": 4.18, "c": 9.277}, "sites": [["Li", "4a", 0, 0.75, 0.125], ["Sc", "4b", 0, 0.25, 0.375], ["O", "8e", 0, 0.25, 0.1461]], "relaxed_in": "r²SCAN", "starting_structure": "a calculated one from the Materials Project"}, "values": {"filled_shells": {"Sc 3d": {"electrons_per_atom": 1.3, "centre_eV": -2.23, "lower_mark_eV": -3.2, "upper_mark_eV": -1.1}, "O 2p": {"electrons_per_atom": 5.1, "centre_eV": -1.66, "lower_mark_eV": -3.0, "upper_mark_eV": -0.4}}, "shares_within_0.3_eV_of_the_valence_band_top_percent": {"O 2p": 97, "Sc 3d": 1, "the rest": 2}, "shares_within_0.3_eV_of_the_conduction_band_bottom_percent": {"Sc 3d": 97, "O 2p": 2, "the rest": 1}, "shares_of_the_highest_filled_state_percent": {"O 2p": 99, "the rest": 1}, "shares_of_the_lowest_empty_state_percent": {"Sc 3d": 99, "the rest": 1}}, "ground_state": {"method": "r²SCAN", "program": "our DFT code", "energy_above_hull_meV_per_atom": 0, "magnetic_order": "none"}, "notes_on_the_results": {"notes": ["The remaining notes are on the crystal's structure and ground state.", "Learned potentials relaxed some other structures of this formula and put them higher, and DFT didn't calculate them, so one may still be lower."]}, "run_times": {"this_property": ["Our DFT code, r²SCAN single point with density of states (8 atoms, 7×7×7 k-mesh, 15×15×15 k-mesh for the density of states): 6 s on 16 vCPUs (AMD EPYC)."]}}